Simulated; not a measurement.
{"formula": "NaLi2TlBr6", "space_group": "R3", "property": "relaxed structure and formation energy", "method": {"name": "r²SCAN+rVV10", "program": "dft"}, "notes": ["A learned potential took the relaxation's first steps, and DFT finished it. No distortion of lower symmetry was looked for, except any that an order of spins or orbitals brings, so the crystal may be unstable against one.", "The values with spin–orbit coupling rest on a further run, with no atom moved. All the others leave it out.", "The hull is built from a list of measured and predicted phases of these elements, in the same method. Most of those were relaxed by a learned potential and then loosely by DFT, which in a few left the potential's cell as it was.", "Without spin–orbit coupling, which lowers free atoms of Tl, Pb, Bi and Po, the cohesive energy is too high.", "A label such as Li1 counts that element's sites, in the structure's order.", "The formation energy is relative to bcc Na, bcc Li, hcp Tl and solid Br₂.", "Our list of phases has no other structure of this formula, so none was compared.", "The gap of a halide in r²SCAN+rVV10 is typically 25 to 35% too narrow, by our tests.", "With spin–orbit coupling a gap in r²SCAN+rVV10 is usually too narrow, so it needn't be nearer the real one than the gap without."], "structure": {"cell": {"a": 6.924, "c": 19.077}, "sites": [["Na", "3a", 0, 0, 0], ["Li", "3a", 0, 0, 0.1955], ["Li", "3a", 0, 0, 0.6972], ["Tl", "3a", 0, 0, 0.5091], ["Br", "9b", 0.0161, 0.3419, 0.7716], ["Br", "9b", 0.0411, 0.6993, 0.2697]], "relaxed_in": "r²SCAN+rVV10", "before_relaxation": {"source": "a calculated one from the Alexandria database", "space_group": "R3", "cell": {"a": 7.058, "c": 19.477}, "sites": [["Na", "3a", 0, 0, 0], ["Li", "3a", 0, 0, 0.198], ["Li", "3a", 0, 0, 0.6994], ["Tl", "3a", 0, 0, 0.5109], ["Br", "9b", 0.0175, 0.344, 0.7751], ["Br", "9b", 0.0474, 0.7035, 0.2726]]}}, "values": {"formation_energy_eV_per_atom": -1.266, "energy_above_hull_meV_per_atom": 19, "cohesive_energy_eV_per_atom": 2.83, "band_gap_eV": 1.94, "gap_is_direct": false, "least_direct_gap_eV": 1.98, "density_g_per_cm3": 4.53, "volume_Å3_per_atom": 26.4, "magnetic_order": "none", "formation_energy_with_spin_orbit_eV_per_atom": -1.257, "band_gap_with_spin_orbit_eV": 1.84, "least_direct_gap_with_spin_orbit_eV": 1.86, "dimensions_of_bonding": 3, "is_polar": true, "nearest_neighbours_Å": {"Li–Br": 2.65, "Tl–Br": 2.75, "Na–Br": 2.84}, "neighbours": {"Na": "6 Br (3 at 2.84 and 3 at 2.99 Å) [NaBr₆ octahedron, angles 80 to 103°]", "Li1": "6 Br (3 at 2.65 and 3 at 2.81 Å) [LiBr₆ octahedron, angles 86 to 94°]", "Li2": "6 Br (3 at 2.72 and 3 at 2.80 Å) [LiBr₆ octahedron, angles 83 to 95°]", "Tl": "6 Br (3 at 2.75 and 3 at 2.80 Å) [TlBr₆ octahedron, angles 83 to 98°]", "Br1": "2 Li at 2.72 and 2.81 Å, 1 Tl at 2.75 Å and 1 Na at 2.99 Å", "Br2": "2 Li at 2.65 and 2.80 Å, 1 Tl at 2.80 Å and 1 Na at 2.84 Å"}, "shortest_distances_of_other_pairs_Å": {"Li–Tl": 3.59, "Na–Li": 3.73}, "lowest_mixture_of_other_formulas": [{"formula": "LiBr", "space_group": "Fm-3m", "share_of_atoms": 0.4, "formation_energy_eV_per_atom": -1.736, "structure_is_from": "the Materials Project"}, {"formula": "TlBr3", "space_group": "C2/m", "share_of_atoms": 0.4, "formation_energy_eV_per_atom": -0.577, "structure_is_by_analogy": true}, {"formula": "NaBr", "space_group": "Fm-3m", "share_of_atoms": 0.2, "formation_energy_eV_per_atom": -1.8, "structure_is_from": "the Materials Project"}], "energy_above_that_mixture_meV_per_atom": 19}, "notes_on_the_results": {"notes": ["Through its 6 Br, Na shares a face with 1 Li, edges with 3 Li, and corners with 3 Li and 6 Tl. Through its 6 Br, Li1 shares a face with 1 Na, edges with 3 Tl, and corners with 3 Na and 6 Li (Li–Br–Li 134 to 141°). Through its 6 Br, Li2 shares a face with 1 Tl, edges with 3 Na, and corners with 6 Li (Li–Br–Li 134 to 141°) and 3 Tl. Through its 6 Br, Tl shares a face with 1 Li, edges with 3 Li, and corners with 6 Na and 3 Li.", "No moments survive from a start with parallel spins.", "The band gap is indirect, from a point near k = (0.27, −0.13, 0.05) to Γ. At their nearest, the two edges' k-points lie 0.24 Å⁻¹ apart. The least direct gap lies at Γ. Here k is in the reciprocal axes of the conventional cell."], "on_the_method": {"known_error": "On compounds with a large volume per atom in our tests, it missed measured formation enthalpies by 0.06 eV per atom and volumes by 1.7% on average. Its competing phases and elements may have used any of our builds. Put on one zero, their energies agreed within 0.13 meV per atom in nine of ten, but about one magnetic run in fifty ended in another state."}}, "run_times": {"relaxation_and_ground_state": ["The learned potential PET-MAD, first guess at the structure, which DFT may not use (10 atoms): 11 s on 4 vCPUs (AMD EPYC).", "r²SCAN+rVV10 single point, 3 runs (10 atoms): from 7 s (25 k-points) to 38 s (196 k-points) on 4 vCPUs (Intel Xeon), summing to 61 s.", "r²SCAN+rVV10 relaxation (10 atoms, 50 k-points, 5 steps): 10 s on 16 vCPUs (Intel Xeon).", "r²SCAN+rVV10 single point with band energies, 2 runs (10 atoms, 50 k-points): 18 s (bands at 41 k-points) and 24 s (bands at 25 k-points) on 4 vCPUs (Intel Xeon).", "r²SCAN+rVV10+SOC single point with band energies, 2 runs (10 atoms, 25 k-points): 8 s (bands at 9 k-points) and 15 s (with a search for the band edges over many further k-points) on 16 vCPUs (Intel Xeon).", "Together these used 16 vCPU-minutes."]}}